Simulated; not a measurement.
{"fragment": "Cl", "formula": "Cl", "covered_by": "H*, 12 in the cell, or 12.8 a nm²", "face": "NiAl(110)", "about": "Part of a network of reactions for the thermal atomic layer deposition of NiAl on itself. The slab was cut from the crystal at rev-vdW-DF2's lattice (a = 2.881 Å), and is 6.2 Å thick, with its lowest 50% of atoms held and Al and Ni outermost. In rev-vdW-DF2 it had the lowest surface energy of 8 endings of 5 low-index faces that aren't polar, each in its smallest cell, at chemical potentials midway between those of the film's equilibria with its two neighbouring solids. In rev-vdW-DF2's tests of this slab with Cl, CO and an adatom, a finer k-mesh than the energies' moved an energy of adsorption by up to 0.02 eV (1.2%), a wider cell (where the site was the same) by 0.01 eV (1.1%), and more held layers by 0.04 eV (2.9%), where the percentages are of those energies' mean size.", "method": "Plane-wave PAW DFT in our DFT code. rev-vdW-DF2 made the structures and vibrations, from starts that learned potentials proposed, and r²SCAN+rVV10, optB88-vdW and RPBE are single points on those structures. optB88-vdW is close kin to rev-vdW-DF2, so their agreement shows little. RPBE has no dispersion, so it binds large fragments too weakly, to the slab and to each other. A star marks what is adsorbed. Energies are electronic, with no zero-point energy unless they say so. PET-MAD ran with D3 dispersion. The slab is Al32Ni32, with its lowest 32 atoms held, in a cell of 0.94 nm² by 22.5 Å, with a dipole correction. Its k-mesh is 2×2 shifted for structures and 3×3 for energies, which are extrapolated from a Gaussian smearing of 0.2 eV. Each energy had a search for lower electronic states. rev-vdW-DF2's also tested for a magnet, and the other methods have spin only where it found one. In a bond or a structure the slab's atoms are marked (s) and the layer's (l), and z is from the slab's highest atom under the layer alone. Atoms count as bonded within 1.22 times the sum of their covalent radii plus 0.1 Å, and hollows of different stacking aren't told apart. Wavenumbers are with the slab held still, so by the reduced mass the stretch of a bond to one of its atoms is too low, by up to about half where that atom is much the lighter. The layer is held still too, so the stretch of a heavy atom's bond to one of its light atoms can be several times too low. The layer's copies are spectators, and whatever the equation names is added to them. Every structure has that same count, which stay whole on the slab but are arranged anew, and its energy is taken against the layer alone, as its own search arranged it, which needn't be the lowest way. What is added can squeeze the spectators into the rest of a small cell, which can cost more than on a wide face at this coverage. Only a metal atom that is added, bare or in a complex, may bond to spectators, and not if one of its ligands is their like. Any other bond to one counts as another species, and so as another step. Whether such a layer would form, or last at a process's temperature, isn't tested here.", "the_layer_alone_in_rev-vdW-DF2": {"copies_by_their_bonds": {"H to 1 Al and 2 Ni": 6, "H to 1 Al and 1 Ni": 4, "H to 2 Al and 1 Ni": 2}}, "known_errors": ["Against 9 binding energies of H, O and small molecules on Ru, Rh and Ir, derived from measurements, the mean absolute error was 0.33 eV (29% of the mean size) in rev-vdW-DF2, 0.49 (43%) in r²SCAN+rVV10, 0.33 (29%) in optB88-vdW and 0.29 (25%) in RPBE. In rev-vdW-DF2, all of them were too strong. RPBE's error is mostly that of NH₃ and two alkanes, which it binds too weakly or not at all. In rev-vdW-DF2, 7 differences between them of over 0.2 eV (0.61 on average) were 25% off, and 100% had the right sign. So rev-vdW-DF2 missed our pass mark (0.2 eV and 25%, with differences under 50% off and 85% right in sign). Trends between faces are barely tested. No measured case had a halogen, a precursor or a large ligand, or was on Mo or a compound.", "That check is of clean faces. Among spectators only two values were checked, water's binding among O on Ru and CO's barrier to burning among O on Rh (with 0.44 of a layer, against the measured 0.5), and the mean absolute error was 0.18 eV (20% of the mean size) in rev-vdW-DF2, 0.33 (37%) in r²SCAN+rVV10, 0.18 (21%) in optB88-vdW and 0.27 (30%) in RPBE. These are too few for a pass.", "A lower arrangement may exist. A fragment that is no step's reactant has seldom had such a start.", "Of 161 random states and tops on covered faces, a search twice as long from another seed found one lower by over 0.1 eV for 29 (18%), by 1.12 eV at most, and only a higher one for 25. It found one for 1 of the 2 that had none.", "In 14 random cases with no spin in the narrower cells, VASP's r²SCAN+rVV10 gave the saddles' heights over their two ends within 0.008 eV of this program's on average (1.0% of their mean size), and 0.04 eV at worst."], "search": "The learned potential PET-MAD relaxed 72 starts, and then 32 changes to the lowest. Some were set aside, as one of the slab's atoms left its site (1 start). Another learned potential relaxed the lowest again. DFT relaxed 5 of the proposed structures.", "reaction": "Cl(g) → Cl*", "its_energy_eV": {"covered": {"rev-vdW-DF2": -3.39, "r²SCAN+rVV10": -3.44, "optB88-vdW": -3.39, "RPBE": -2.89, "range": "0.55 eV, 17% of their mean size (0.05 eV without RPBE)", "signs": "agree"}, "clean": {"rev-vdW-DF2": -3.32, "r²SCAN+rVV10": -3.45, "optB88-vdW": -3.29, "RPBE": -2.77}}, "rise_from_the_clean_face_eV": {"rev-vdW-DF2": -0.06, "r²SCAN+rVV10": 0.02, "optB88-vdW": -0.1, "RPBE": -0.11, "range": "0.13 eV, of values near zero (0.12 eV without RPBE)", "signs": "too near zero to tell"}, "in_rev-vdW-DF2": {"bonded": "Cl to 2 Al", "bonded_on_the_clean_face": "Cl to 1 Al and 2 Ni", "bonds_to_the_slab_Å": {"Cl1–Al(s)": [2.38, 2.49]}, "bader_charge_e": -0.81, "work_function_eV": {"the_layer_alone": 4.63, "with_it": 4.83}, "wavenumbers_cm-1": "95 109 223", "to_the_nearest_spectators_Å": ["Cl1–H(l) 3.08", "Cl1–H(l) 3.08", "Cl1–H(l) 3.12"], "structure_Å": "Cl1 0.00 0.00 1.91; Al(s) -0.77 -1.01 -0.10; Al(s) 0.79 1.24 -0.10; H(l) 1.35 -2.45 0.60; H(l) -2.78 0.26 0.62; H(l) 2.84 -0.15 0.62"}, "run_times": ["a search for a fragment's layers with the learned potential PET-MAD (86 atoms): 990 s on 16 vCPUs (AMD EPYC).", "anneals by molecular dynamics, and relaxations with a learned potential, and not DFT (76 atoms): 105 s on one shared H100.", "relaxations with a learned potential, and not DFT, 2 runs (76 to 77 atoms): 1 to 2 s each on one shared H100.", "rev-vdW-DF2 relaxation of a slab in our DFT code, 10 runs (76 to 77 atoms): 22 to 232 s each on 16 vCPUs (AMD EPYC, Intel Xeon).", "rev-vdW-DF2 single point on a slab in our DFT code, with a search for lower electronic states, 4 runs (76 to 77 atoms): 38 to 525 s each on 16 vCPUs (AMD EPYC, Intel Xeon).", "a search for a fragment's poses with the learned potential PET-MAD (65 atoms): 46 s on 16 vCPUs (AMD EPYC).", "a search for a fragment's poses among spectators with the learned potential PET-MAD (77 atoms): 182 s on 16 vCPUs (AMD EPYC).", "r²SCAN+rVV10 single point on a slab in our DFT code, with a search for lower electronic states, 2 runs (76 to 77 atoms): 59 to 74 s each on 16 vCPUs (AMD EPYC).", "optB88-vdW single point on a slab in our DFT code, with a search for lower electronic states, 2 runs (76 to 77 atoms): 21 to 26 s each on 16 vCPUs (AMD EPYC).", "RPBE single point on a slab in our DFT code, with a search for lower electronic states, 2 runs (76 to 77 atoms): 18 to 28 s each on 16 vCPUs (AMD EPYC).", "rev-vdW-DF2 force constants of an adsorbate by finite differences in our DFT code (77 atoms): 153 s on 16 vCPUs (Intel Xeon)."]}